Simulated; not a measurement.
{"material": "monolayer SnS on Ta(111)", "family": "contacts to monolayer semiconductors", "design": {"channel": "SnS", "contact": "Ta", "face": "(111)"}, "system": "monolayer SnS on Ta(111)", "channel": "SnS", "contact": "Ta", "contact_structure": "bcc", "contact_face": "(111)", "method": "One unstrained sheet on a slab of the contact, relaxed in r²SCAN+rVV10 by our DFT code, with 0.1 eV of Gaussian smearing, from a structure that the learned potential PET-MAD had chosen and relaxed. The free sheet's HSE06 band edges, with spin–orbit shifts from r²SCAN in VASP, are placed by the electrostatic potential at the sheet's innermost atoms. The values are the cells' weighted mean.", "check_against_measurements": {"summary": "Against published spectra of 18 monolayers on clean conductors (such as those of Bruix et al.), hole barriers were 0.20 eV off (root mean square, and 0.64 at worst), and the change from one channel to another 0.13 eV off, while three monolayer transistors' electron barriers (Xing et al. and Liu et al.) were 0.16 to 0.63 eV under the calculated ones. The change from one contact to another is much less sure: in those spectra it was 0.23 eV off, no better than predicting no change (0.20), and in devices, mostly of thicker flakes that were calculated as one sheet, it was 0.34 eV off against 0.42, a gain that rests on one laboratory's series, with only 5 of 14 large calculated changes measured at half their size or more. One more measured contact gave no result, as its relaxation didn't settle. A later comparison, with one spectrum each of MoSSe, WSSe, PtTe₂, phosphorene, arsenene and PbI₂ (such as that of Sakano et al.), was worse: their hole barriers were 0.38 eV off (0.73 for phosphorene), and a change of channel 0.41 eV, against 0.73 for predicting none. Beyond those, only the dichalcogenides of Mo and W, PtSe₂, InSe and GaSe were compared. The other properties, the metallic compounds and most of the other contacts weren't.", "properties": {"electron barrier": {"bar": "missed, with an error of 0.23 eV in a change of contact in spectra, against 0.20 for predicting no change, though it met the bar in devices and, over all the spectra, for a change of channel", "least_change_taken_as_resolved": "0.45 eV"}, "hole barrier": {"bar": "missed, with an error of 0.23 eV in a change of contact in spectra, against 0.20 for predicting no change, though it met the bar in devices and, over all the spectra, for a change of channel", "least_change_taken_as_resolved": "0.45 eV"}}, "failed": {"a barrier's change between two contacts, against spectra": "an error in a change of 0.23 eV, against a bar of 0.40 and 0.20 for predicting no change, though it beat that against devices"}}, "limits": "This is an ideal, clean and static contact to an undoped sheet, unlike a metal that is evaporated straight onto one. The free sheet's edges are moved rigidly, which leaves out the contact's screening of the gap and the mixing of their states. Barriers read from transistors can be far lower. Only pure Fe, Co and Ni have spin, and no charge density wave is looked for, though a contact's free top layer can relax into one. The sheet can shift one thin slab's work function by up to about 0.3 eV.", "caution": "Some of these results are doubtful; see the notes after them.", "definitions": "The electron barrier is the sheet's conduction edge less the Fermi level, and the hole barrier the Fermi level less its valence edge. The spacing is between the two facing planes of atoms. The work of separation parts the two without letting either relax.", "free_sheet": {"structure": "puckered", "lattice_A": [3.959, 4.351], "ionisation_energy_eV": 5.134, "electron_affinity_eV": 2.996}, "values": {"electron_barrier_eV": 0.976, "hole_barrier_eV": 1.161, "work_function_of_slab_underside_eV": 3.917, "vacuum_level_change_on_adding_sheet_eV": 0.558, "rigid_work_of_separation_J_per_m2": 5.349, "spacing_between_outer_planes_A": 1.524}, "cells": [{"contact_thickness": "8 planes", "contact_strains": [0.0182, -0.0191], "area_A2": 206.71, "weight": 0.5, "values": {"electron_barrier_eV": 0.972, "hole_barrier_eV": 1.165, "work_function_of_slab_underside_eV": 3.937, "vacuum_level_change_on_adding_sheet_eV": 0.536, "rigid_work_of_separation_J_per_m2": 5.389, "spacing_between_outer_planes_A": 1.514}, "largest_force_eV_per_A": 0.033, "structure_from_learned_potential": {"cell_A": [[-7.919, 0.0, 0.0], [-3.959, -26.104, 0.0], [0.0, 0.0, 26.024]], "symbols": ["Sn", "Sn", "S", "S", "Sn", "Sn", "S", "S", "Sn", "Sn", "S", "S", "Sn", "Sn", "S", "S", "Sn", "Sn", "S", "S", "Sn", "Sn", "S", "S", "Sn", "Sn", "S", "S", "Sn", "Sn", "S", "S", "Sn", "Sn", "S", "S", "Sn", "Sn", "S", "S", "Sn", "Sn", "S", "S", "Sn", "Sn", "S", "S", "Ta", "Ta", "Ta", "Ta", "Ta", "Ta", "Ta", "Ta", "Ta", "Ta", "Ta", "Ta", "Ta", "Ta", "Ta", "Ta", "Ta", "Ta", "Ta", "Ta", "Ta", "Ta", "Ta", "Ta", "Ta", "Ta", "Ta", "Ta", "Ta", "Ta", "Ta", "Ta", "Ta", "Ta", "Ta", "Ta", "Ta", "Ta", "Ta", "Ta", "Ta", "Ta", "Ta", "Ta", "Ta", "Ta", "Ta", "Ta", "Ta", "Ta", "Ta", "Ta", "Ta", "Ta", "Ta", "Ta", "Ta", "Ta", "Ta", "Ta", "Ta", "Ta", "Ta", "Ta", "Ta", "Ta", "Ta", "Ta", "Ta", "Ta", "Ta", "Ta", "Ta", "Ta", "Ta", "Ta", "Ta", "Ta", "Ta", "Ta", "Ta", "Ta", "Ta", "Ta", "Ta", "Ta", "Ta", "Ta"], "positions_A": [[-13.728, -28.603, 15.299], [-12.918, -26.88, 18.456], [-14.831, -28.503, 17.608], [-12.437, -26.331, 15.868], [-13.654, -23.971, 15.295], [-12.088, -22.256, 18.678], [-14.819, -24.255, 17.428], [-12.419, -21.651, 15.912], [-13.785, -19.424, 15.695], [-12.331, -18.208, 19.024], [-14.279, -19.841, 18.223], [-12.299, -17.536, 16.411], [-14.534, -16.499, 14.252], [-12.688, -14.702, 17.11], [-14.372, -15.574, 18.73], [-11.403, -14.128, 13.962], [-14.416, -11.785, 14.328], [-13.05, -10.259, 16.814], [-14.722, -11.44, 18.347], [-11.461, -9.434, 13.959], [-10.47, -28.558, 14.313], [-9.286, -27.285, 16.939], [-11.009, -28.682, 18.364], [-7.521, -26.153, 13.989], [-10.482, -23.782, 14.312], [-8.864, -22.694, 16.843], [-10.441, -24.079, 18.182], [-7.451, -21.497, 13.937], [-10.619, -19.105, 14.209], [-8.526, -18.458, 18.691], [-10.554, -20.132, 18.977], [-8.847, -18.625, 16.072], [-9.637, -16.234, 15.601], [-8.291, -13.843, 18.632], [-10.314, -15.693, 17.993], [-8.373, -13.798, 15.876], [-9.778, -11.707, 15.352], [-8.78, -9.79, 18.492], [-10.777, -11.503, 17.695], [-8.523, -9.326, 15.878], [-9.831, -7.117, 15.378], [-8.4, -4.905, 18.559], [-11.102, -7.306, 17.483], [-8.632, -4.811, 15.869], [-6.531, -7.1, 14.318], [-5.11, -5.743, 16.812], [-6.766, -6.791, 18.363], [-3.53, -4.742, 13.95], [-8.037, -4.757, 13.43], [-3.859, -2.385, 13.286], [-0.1, -0.035, 13.427], [-8.031, -9.494, 13.438], [-3.87, -7.094, 13.282], [-8.036, -14.191, 13.417], [-3.872, -11.803, 13.305], [-7.801, -19.09, 13.555], [-3.835, -16.509, 13.509], [-7.841, -23.801, 13.278], [-4.106, -21.393, 13.457], [-1.252, -2.387, 12.384], [-9.4, -26.125, 12.439], [-5.217, -23.762, 12.419], [-1.254, -7.119, 12.406], [-5.438, -4.748, 12.434], [-9.178, -11.845, 12.388], [-5.446, -9.468, 12.43], [-9.2, -16.672, 12.496], [-5.426, -14.224, 12.461], [-9.402, -21.37, 12.466], [-5.252, -18.915, 12.48], [-6.599, -26.104, 11.479], [-10.558, -23.731, 11.479], [-6.599, -21.358, 11.479], [-2.64, -4.746, 11.479], [-6.599, -2.373, 11.479], [-2.64, -9.492, 11.479], [-6.599, -7.119, 11.479], [-2.64, -14.238, 11.479], [-6.599, -11.865, 11.479], [-10.558, -18.985, 11.479], [-6.599, -16.612, 11.479], [-7.919, -23.731, 10.55], [-3.959, -21.358, 10.55], [-7.919, -18.985, 10.55], [-3.959, -2.373, 10.55], [0.0, 0.0, 10.55], [-3.959, -7.119, 10.55], [-7.919, -4.746, 10.55], [-3.959, -11.865, 10.55], [-7.919, -9.492, 10.55], [-3.959, -16.612, 10.55], [-7.919, -14.238, 10.55], [-9.238, -21.358, 9.617], [-5.279, -18.985, 9.617], [-9.238, -16.612, 9.617], [-9.238, -26.104, 9.617], [-5.279, -23.731, 9.617], [-5.279, -4.746, 9.617], [-1.32, -2.373, 9.617], [-5.279, -9.492, 9.617], [-1.32, -7.119, 9.617], [-5.279, -14.238, 9.617], [-9.238, -11.865, 9.617], [-10.558, -18.985, 8.494], [-6.599, -16.612, 8.494], [-2.64, -14.238, 8.494], [-10.558, -23.731, 8.494], [-6.599, -21.358, 8.494], [-6.599, -2.373, 8.494], [-2.64, 0.0, 8.494], [-6.599, -7.119, 8.494], [-2.64, -4.746, 8.494], [-6.599, -11.865, 8.494], [-2.64, -9.492, 8.494], [-3.959, -16.612, 7.764], [-7.919, -14.238, 7.764], [-3.959, -11.865, 7.764], [-3.959, -21.358, 7.764], [-7.919, -18.985, 7.764], [-11.878, -26.104, 7.764], [-7.919, -23.731, 7.764], [-7.919, -4.746, 7.764], [-3.959, -2.373, 7.764], [-7.919, -9.492, 7.764], [-3.959, -7.119, 7.764], [-5.279, -14.238, 7.0], [-9.238, -11.865, 7.0], [-5.279, -9.492, 7.0], [-5.279, -18.985, 7.0], [-9.238, -16.612, 7.0], [-5.279, -23.731, 7.0], [-9.238, -21.358, 7.0], [-1.32, -2.373, 7.0], [-9.238, -26.104, 7.0], [-1.32, -7.119, 7.0], [-5.279, -4.746, 7.0]]}, "structure_after_dft": {"cell_A": [[-7.919, 0.0, 0.0], [-3.959, -26.104, 0.0], [0.0, 0.0, 26.024]], "symbols": ["Sn", "Sn", "S", "S", "Sn", "Sn", "S", "S", "Sn", "Sn", "S", "S", "Sn", "Sn", "S", "S", "Sn", "Sn", "S", "S", "Sn", "Sn", "S", "S", "Sn", "Sn", "S", "S", "Sn", "Sn", "S", "S", "Sn", "Sn", "S", "S", "Sn", "Sn", "S", "S", "Sn", "Sn", "S", "S", "Sn", "Sn", "S", "S", "Ta", "Ta", "Ta", "Ta", "Ta", "Ta", "Ta", "Ta", "Ta", "Ta", "Ta", "Ta", "Ta", "Ta", "Ta", "Ta", "Ta", "Ta", "Ta", "Ta", "Ta", "Ta", "Ta", "Ta", "Ta", "Ta", "Ta", "Ta", "Ta", "Ta", "Ta", "Ta", "Ta", "Ta", "Ta", "Ta", "Ta", "Ta", "Ta", "Ta", "Ta", "Ta", "Ta", "Ta", "Ta", "Ta", "Ta", "Ta", "Ta", "Ta", "Ta", "Ta", "Ta", "Ta", "Ta", "Ta", "Ta", "Ta", "Ta", "Ta", "Ta", "Ta", "Ta", "Ta", "Ta", "Ta", "Ta", "Ta", "Ta", "Ta", "Ta", "Ta", "Ta", "Ta", "Ta", "Ta", "Ta", "Ta", "Ta", "Ta", "Ta", "Ta", "Ta", "Ta", "Ta", "Ta", "Ta", "Ta"], "positions_A": [[-13.775, -28.526, 15.364], [-12.715, -26.718, 18.504], [-14.89, -28.46, 17.572], [-12.573, -26.163, 15.848], [-13.912, -23.913, 15.488], [-12.614, -23.074, 19.493], [-15.016, -24.135, 17.66], [-12.449, -21.807, 15.814], [-13.826, -19.635, 15.764], [-12.886, -19.177, 19.412], [-14.836, -20.312, 18.1], [-12.248, -18.204, 17.07], [-14.412, -16.572, 14.228], [-13.262, -15.772, 16.955], [-15.058, -16.484, 18.67], [-11.411, -14.098, 13.902], [-14.429, -11.857, 14.266], [-13.14, -10.234, 16.72], [-14.722, -11.417, 18.24], [-11.368, -9.438, 13.892], [-10.482, -28.512, 14.26], [-9.221, -27.212, 16.815], [-10.933, -28.562, 18.261], [-7.484, -26.168, 13.907], [-10.473, -23.8, 14.267], [-9.425, -22.852, 17.137], [-10.833, -24.563, 18.477], [-7.439, -21.516, 13.915], [-10.711, -19.145, 14.208], [-8.804, -18.555, 18.56], [-11.196, -21.066, 19.114], [-8.869, -18.5, 15.893], [-9.985, -16.203, 15.606], [-8.588, -14.317, 18.64], [-10.523, -15.858, 18.055], [-8.471, -14.074, 15.861], [-9.623, -11.734, 15.285], [-8.76, -9.82, 18.426], [-10.666, -11.507, 17.506], [-8.414, -9.06, 15.88], [-9.881, -7.016, 15.472], [-8.408, -4.784, 18.567], [-11.059, -7.074, 17.603], [-8.627, -4.727, 15.851], [-6.467, -7.079, 14.266], [-5.135, -5.6, 16.815], [-6.728, -6.602, 18.448], [-3.509, -4.732, 13.896], [-8.028, -4.775, 13.421], [-3.85, -2.393, 13.253], [-0.124, -0.011, 13.423], [-8.003, -9.489, 13.437], [-3.82, -7.083, 13.272], [-8.072, -14.3, 13.404], [-3.852, -11.795, 13.258], [-7.805, -19.129, 13.501], [-3.761, -16.462, 13.325], [-7.817, -23.82, 13.27], [-4.163, -21.42, 13.383], [-1.264, -2.384, 12.371], [-9.392, -26.124, 12.408], [-5.245, -23.762, 12.345], [-1.259, -7.13, 12.367], [-5.422, -4.741, 12.405], [-9.179, -11.871, 12.392], [-5.41, -9.467, 12.419], [-9.16, -16.698, 12.4], [-5.429, -14.215, 12.43], [-9.382, -21.378, 12.452], [-5.243, -18.907, 12.488], [-6.599, -26.104, 11.425], [-10.558, -23.731, 11.425], [-6.599, -21.358, 11.425], [-2.64, -4.746, 11.425], [-6.599, -2.373, 11.425], [-2.64, -9.492, 11.425], [-6.599, -7.119, 11.425], [-2.64, -14.238, 11.425], [-6.599, -11.865, 11.425], [-10.558, -18.985, 11.425], [-6.599, -16.612, 11.425], [-7.919, -23.731, 10.526], [-3.959, -21.358, 10.526], [-7.919, -18.985, 10.526], [-3.959, -2.373, 10.526], [0.0, 0.0, 10.526], [-3.959, -7.119, 10.526], [-7.919, -4.746, 10.526], [-3.959, -11.865, 10.526], [-7.919, -9.492, 10.526], [-3.959, -16.612, 10.526], [-7.919, -14.238, 10.526], [-9.238, -21.358, 9.629], [-5.279, -18.985, 9.629], [-9.238, -16.612, 9.629], [-9.238, -26.104, 9.629], [-5.279, -23.731, 9.629], [-5.279, -4.746, 9.629], [-1.32, -2.373, 9.629], [-5.279, -9.492, 9.629], [-1.32, -7.119, 9.629], [-5.279, -14.238, 9.629], [-9.238, -11.865, 9.629], [-10.558, -18.985, 8.514], [-6.599, -16.612, 8.514], [-2.64, -14.238, 8.514], [-10.558, -23.731, 8.514], [-6.599, -21.358, 8.514], [-6.599, -2.373, 8.514], [-2.64, 0.0, 8.514], [-6.599, -7.119, 8.514], [-2.64, -4.746, 8.514], [-6.599, -11.865, 8.514], [-2.64, -9.492, 8.514], [-3.959, -16.612, 7.729], [-7.919, -14.238, 7.729], [-3.959, -11.865, 7.729], [-3.959, -21.358, 7.729], [-7.919, -18.985, 7.729], [-11.878, -26.104, 7.729], [-7.919, -23.731, 7.729], [-7.919, -4.746, 7.729], [-3.959, -2.373, 7.729], [-7.919, -9.492, 7.729], [-3.959, -7.119, 7.729], [-5.279, -14.238, 7.03], [-9.238, -11.865, 7.03], [-5.279, -9.492, 7.03], [-5.279, -18.985, 7.03], [-9.238, -16.612, 7.03], [-5.279, -23.731, 7.03], [-9.238, -21.358, 7.03], [-1.32, -2.373, 7.03], [-9.238, -26.104, 7.03], [-1.32, -7.119, 7.03], [-5.279, -4.746, 7.03]]}}, {"contact_thickness": "9 planes", "contact_strains": [0.0182, -0.0191], "area_A2": 206.71, "weight": 0.5, "values": {"electron_barrier_eV": 0.98, "hole_barrier_eV": 1.157, "work_function_of_slab_underside_eV": 3.897, "vacuum_level_change_on_adding_sheet_eV": 0.581, "rigid_work_of_separation_J_per_m2": 5.31, "spacing_between_outer_planes_A": 1.534}, "largest_force_eV_per_A": 0.017, "structure_from_learned_potential": {"cell_A": [[-7.919, 0.0, 0.0], [-3.959, -26.104, 0.0], [0.0, 0.0, 27.312]], "symbols": ["Sn", "Sn", "S", "S", "Sn", "Sn", "S", "S", "Sn", "Sn", "S", "S", "Sn", "Sn", "S", "S", "Sn", "Sn", "S", "S", "Sn", "Sn", "S", "S", "Sn", "Sn", "S", "S", "Sn", "Sn", "S", "S", "Sn", "Sn", "S", "S", "Sn", "Sn", "S", "S", "Sn", "Sn", "S", "S", "Sn", "Sn", "S", "S", "Ta", "Ta", "Ta", "Ta", "Ta", "Ta", "Ta", "Ta", "Ta", "Ta", "Ta", "Ta", "Ta", "Ta", "Ta", "Ta", "Ta", "Ta", "Ta", "Ta", "Ta", "Ta", "Ta", "Ta", "Ta", "Ta", "Ta", "Ta", "Ta", "Ta", "Ta", "Ta", "Ta", "Ta", "Ta", "Ta", "Ta", "Ta", "Ta", "Ta", "Ta", "Ta", "Ta", "Ta", "Ta", "Ta", "Ta", "Ta", "Ta", "Ta", "Ta", "Ta", "Ta", "Ta", "Ta", "Ta", "Ta", "Ta", "Ta", "Ta", "Ta", "Ta", "Ta", "Ta", "Ta", "Ta", "Ta", "Ta", "Ta", "Ta", "Ta", "Ta", "Ta", "Ta", "Ta", "Ta", "Ta", "Ta", "Ta", "Ta", "Ta", "Ta", "Ta", "Ta", "Ta", "Ta", "Ta", "Ta", "Ta", "Ta", "Ta", "Ta", "Ta", "Ta", "Ta", "Ta", "Ta", "Ta", "Ta"], "positions_A": [[-13.675, -28.629, 16.258], [-12.896, -26.998, 19.44], [-14.81, -28.616, 18.519], [-12.428, -26.332, 16.844], [-13.618, -23.939, 16.263], [-12.052, -22.278, 19.656], [-14.826, -24.233, 18.355], [-12.419, -21.627, 16.906], [-13.873, -19.425, 16.903], [-12.463, -18.373, 20.312], [-14.404, -19.996, 19.39], [-12.462, -17.611, 17.843], [-14.45, -16.526, 15.186], [-12.905, -14.906, 18.307], [-14.512, -15.42, 20.172], [-11.4, -14.083, 14.894], [-14.467, -11.828, 15.261], [-13.018, -10.315, 17.631], [-14.606, -11.246, 19.344], [-11.456, -9.456, 14.878], [-10.48, -28.55, 15.241], [-9.387, -27.28, 17.895], [-11.004, -28.7, 19.248], [-7.494, -26.153, 14.916], [-10.468, -23.765, 15.259], [-8.847, -22.658, 17.814], [-10.391, -24.094, 19.134], [-7.399, -21.485, 14.902], [-10.62, -19.038, 15.147], [-8.526, -18.422, 19.842], [-10.576, -20.132, 19.926], [-8.578, -18.209, 17.255], [-10.07, -16.254, 16.885], [-8.44, -13.762, 19.687], [-10.487, -15.629, 19.309], [-8.441, -14.084, 16.89], [-9.765, -11.855, 16.308], [-8.355, -9.376, 19.528], [-11.136, -11.892, 18.355], [-8.674, -9.397, 16.835], [-9.92, -7.175, 16.388], [-8.821, -5.27, 19.454], [-10.887, -6.966, 18.73], [-8.597, -4.921, 16.82], [-6.543, -7.164, 15.244], [-5.229, -5.877, 17.773], [-6.962, -7.123, 19.318], [-3.555, -4.74, 14.926], [-8.041, -4.781, 14.385], [-3.856, -2.388, 14.26], [-0.101, -0.02, 14.404], [-8.067, -9.489, 14.398], [-3.871, -7.095, 14.278], [-8.059, -14.26, 14.42], [-3.9, -11.78, 14.231], [-7.788, -19.095, 14.616], [-3.767, -16.445, 14.435], [-7.833, -23.79, 14.256], [-4.094, -21.374, 14.436], [-1.25, -2.382, 13.347], [-9.401, -26.12, 13.393], [-5.213, -23.739, 13.375], [-1.265, -7.125, 13.313], [-5.441, -4.754, 13.386], [-9.183, -11.872, 13.373], [-5.461, -9.467, 13.369], [-9.166, -16.7, 13.408], [-5.441, -14.226, 13.403], [-9.386, -21.346, 13.444], [-5.25, -18.906, 13.454], [-6.599, -26.104, 12.426], [-10.558, -23.731, 12.426], [-6.599, -21.358, 12.426], [-2.64, -4.746, 12.426], [-6.599, -2.373, 12.426], [-2.64, -9.492, 12.426], [-6.599, -7.119, 12.426], [-2.64, -14.238, 12.426], [-6.599, -11.865, 12.426], [-10.558, -18.985, 12.426], [-6.599, -16.612, 12.426], [-7.919, -23.731, 11.523], [-3.959, -21.358, 11.523], [-7.919, -18.985, 11.523], [-3.959, -2.373, 11.523], [0.0, 0.0, 11.523], [-3.959, -7.119, 11.523], [-7.919, -4.746, 11.523], [-3.959, -11.865, 11.523], [-7.919, -9.492, 11.523], [-3.959, -16.612, 11.523], [-7.919, -14.238, 11.523], [-9.238, -21.358, 10.526], [-5.279, -18.985, 10.526], [-9.238, -16.612, 10.526], [-9.238, -26.104, 10.526], [-5.279, -23.731, 10.526], [-5.279, -4.746, 10.526], [-1.32, -2.373, 10.526], [-5.279, -9.492, 10.526], [-1.32, -7.119, 10.526], [-5.279, -14.238, 10.526], [-9.238, -11.865, 10.526], [-10.558, -18.985, 9.604], [-6.599, -16.612, 9.604], [-2.64, -14.238, 9.604], [-10.558, -23.731, 9.604], [-6.599, -21.358, 9.604], [-6.599, -2.373, 9.604], [-2.64, 0.0, 9.604], [-6.599, -7.119, 9.604], [-2.64, -4.746, 9.604], [-6.599, -11.865, 9.604], [-2.64, -9.492, 9.604], [-3.959, -16.612, 8.506], [-7.919, -14.238, 8.506], [-3.959, -11.865, 8.506], [-3.959, -21.358, 8.506], [-7.919, -18.985, 8.506], [-11.878, -26.104, 8.506], [-7.919, -23.731, 8.506], [-7.919, -4.746, 8.506], [-3.959, -2.373, 8.506], [-7.919, -9.492, 8.506], [-3.959, -7.119, 8.506], [-5.279, -14.238, 7.755], [-9.238, -11.865, 7.755], [-5.279, -9.492, 7.755], [-5.279, -18.985, 7.755], [-9.238, -16.612, 7.755], [-5.279, -23.731, 7.755], [-9.238, -21.358, 7.755], [-1.32, -2.373, 7.755], [-9.238, -26.104, 7.755], [-1.32, -7.119, 7.755], [-5.279, -4.746, 7.755], [-6.599, -11.865, 7.0], [-2.64, -9.492, 7.0], [-6.599, -7.119, 7.0], [-6.599, -16.612, 7.0], [-2.64, -14.238, 7.0], [-6.599, -21.358, 7.0], [-10.558, -18.985, 7.0], [-2.64, 0.0, 7.0], [-10.558, -23.731, 7.0], [-2.64, -4.746, 7.0], [-6.599, -2.373, 7.0]]}, "structure_after_dft": {"cell_A": [[-7.919, 0.0, 0.0], [-3.959, -26.104, 0.0], [0.0, 0.0, 27.312]], "symbols": ["Sn", "Sn", "S", "S", "Sn", "Sn", "S", "S", "Sn", "Sn", "S", "S", "Sn", "Sn", "S", "S", "Sn", "Sn", "S", "S", "Sn", "Sn", "S", "S", "Sn", "Sn", "S", "S", "Sn", "Sn", "S", "S", "Sn", "Sn", "S", "S", "Sn", "Sn", "S", "S", "Sn", "Sn", "S", "S", "Sn", "Sn", "S", "S", "Ta", "Ta", "Ta", "Ta", "Ta", "Ta", "Ta", "Ta", "Ta", "Ta", "Ta", "Ta", "Ta", "Ta", "Ta", "Ta", "Ta", "Ta", "Ta", "Ta", "Ta", "Ta", "Ta", "Ta", "Ta", "Ta", "Ta", "Ta", "Ta", "Ta", "Ta", "Ta", "Ta", "Ta", "Ta", "Ta", "Ta", "Ta", "Ta", "Ta", "Ta", "Ta", "Ta", "Ta", "Ta", "Ta", "Ta", "Ta", "Ta", "Ta", "Ta", "Ta", "Ta", "Ta", "Ta", "Ta", "Ta", "Ta", "Ta", "Ta", "Ta", "Ta", "Ta", "Ta", "Ta", "Ta", "Ta", "Ta", "Ta", "Ta", "Ta", "Ta", "Ta", "Ta", "Ta", "Ta", "Ta", "Ta", "Ta", "Ta", "Ta", "Ta", "Ta", "Ta", "Ta", "Ta", "Ta", "Ta", "Ta", "Ta", "Ta", "Ta", "Ta", "Ta", "Ta", "Ta", "Ta", "Ta", "Ta"], "positions_A": [[-13.825, -28.54, 16.372], [-12.487, -26.689, 19.514], [-14.943, -28.642, 18.548], [-12.629, -26.176, 16.822], [-13.965, -23.923, 16.488], [-12.656, -23.039, 20.475], [-15.011, -24.055, 18.688], [-12.478, -21.812, 16.778], [-13.855, -19.641, 16.773], [-12.861, -19.135, 20.381], [-14.84, -20.272, 19.117], [-12.25, -18.183, 18.024], [-14.424, -16.566, 15.223], [-13.222, -15.731, 17.916], [-15.052, -16.431, 19.611], [-11.442, -14.087, 14.894], [-14.423, -11.839, 15.266], [-13.001, -10.267, 17.753], [-14.563, -11.165, 19.453], [-11.437, -9.434, 14.872], [-10.487, -28.503, 15.253], [-9.156, -27.234, 17.822], [-10.828, -28.52, 19.203], [-7.51, -26.182, 14.877], [-10.481, -23.802, 15.261], [-9.424, -22.813, 18.106], [-10.837, -24.516, 19.471], [-7.47, -21.529, 14.892], [-10.725, -19.131, 15.203], [-8.807, -18.491, 19.54], [-11.21, -21.051, 20.072], [-8.878, -18.521, 16.866], [-9.906, -16.178, 16.511], [-8.59, -14.264, 19.566], [-10.479, -15.849, 18.957], [-8.472, -13.936, 16.826], [-9.824, -11.698, 16.387], [-8.432, -9.446, 19.531], [-10.956, -11.681, 18.545], [-8.627, -9.303, 16.821], [-9.877, -7.071, 16.362], [-9.058, -5.261, 19.457], [-10.981, -6.923, 18.622], [-8.598, -4.743, 16.844], [-6.506, -7.146, 15.248], [-5.471, -5.755, 17.796], [-7.135, -7.044, 19.306], [-3.553, -4.746, 14.899], [-8.047, -4.774, 14.399], [-3.847, -2.404, 14.218], [-0.125, -0.009, 14.407], [-8.024, -9.52, 14.402], [-3.829, -7.091, 14.224], [-8.055, -14.286, 14.372], [-3.84, -11.782, 14.225], [-7.789, -19.147, 14.487], [-3.768, -16.45, 14.289], [-7.81, -23.832, 14.24], [-4.18, -21.412, 14.355], [-1.259, -2.385, 13.344], [-9.406, -26.127, 13.371], [-5.239, -23.766, 13.312], [-1.255, -7.133, 13.335], [-5.444, -4.748, 13.382], [-9.179, -11.877, 13.348], [-5.43, -9.472, 13.376], [-9.152, -16.693, 13.392], [-5.434, -14.212, 13.393], [-9.402, -21.375, 13.423], [-5.241, -18.908, 13.442], [-6.599, -26.104, 12.432], [-10.558, -23.731, 12.432], [-6.599, -21.358, 12.432], [-2.64, -4.746, 12.432], [-6.599, -2.373, 12.432], [-2.64, -9.492, 12.432], [-6.599, -7.119, 12.432], [-2.64, -14.238, 12.432], [-6.599, -11.865, 12.432], [-10.558, -18.985, 12.432], [-6.599, -16.612, 12.432], [-7.919, -23.731, 11.466], [-3.959, -21.358, 11.466], [-7.919, -18.985, 11.466], [-3.959, -2.373, 11.466], [0.0, 0.0, 11.466], [-3.959, -7.119, 11.466], [-7.919, -4.746, 11.466], [-3.959, -11.865, 11.466], [-7.919, -9.492, 11.466], [-3.959, -16.612, 11.466], [-7.919, -14.238, 11.466], [-9.238, -21.358, 10.544], [-5.279, -18.985, 10.544], [-9.238, -16.612, 10.544], [-9.238, -26.104, 10.544], [-5.279, -23.731, 10.544], [-5.279, -4.746, 10.544], [-1.32, -2.373, 10.544], [-5.279, -9.492, 10.544], [-1.32, -7.119, 10.544], [-5.279, -14.238, 10.544], [-9.238, -11.865, 10.544], [-10.558, -18.985, 9.641], [-6.599, -16.612, 9.641], [-2.64, -14.238, 9.641], [-10.558, -23.731, 9.641], [-6.599, -21.358, 9.641], [-6.599, -2.373, 9.641], [-2.64, 0.0, 9.641], [-6.599, -7.119, 9.641], [-2.64, -4.746, 9.641], [-6.599, -11.865, 9.641], [-2.64, -9.492, 9.641], [-3.959, -16.612, 8.54], [-7.919, -14.238, 8.54], [-3.959, -11.865, 8.54], [-3.959, -21.358, 8.54], [-7.919, -18.985, 8.54], [-11.878, -26.104, 8.54], [-7.919, -23.731, 8.54], [-7.919, -4.746, 8.54], [-3.959, -2.373, 8.54], [-7.919, -9.492, 8.54], [-3.959, -7.119, 8.54], [-5.279, -14.238, 7.768], [-9.238, -11.865, 7.768], [-5.279, -9.492, 7.768], [-5.279, -18.985, 7.768], [-9.238, -16.612, 7.768], [-5.279, -23.731, 7.768], [-9.238, -21.358, 7.768], [-1.32, -2.373, 7.768], [-9.238, -26.104, 7.768], [-1.32, -7.119, 7.768], [-5.279, -4.746, 7.768], [-6.599, -11.865, 7.035], [-2.64, -9.492, 7.035], [-6.599, -7.119, 7.035], [-6.599, -16.612, 7.035], [-2.64, -14.238, 7.035], [-6.599, -21.358, 7.035], [-10.558, -18.985, 7.035], [-2.64, 0.0, 7.035], [-10.558, -23.731, 7.035], [-2.64, -4.746, 7.035], [-6.599, -2.373, 7.035]]}}], "notes_on_the_results": {"notes": ["in the first cell, the atoms of the sheet's lowest plane lie from 0.85 to 2.40 Å over the contact's top plane, and the barriers are means over places that differ by up to 0.39 eV", "in the second cell, the atoms of the sheet's lowest plane lie from 0.87 to 2.44 Å over the contact's top plane, and the barriers are means over places that differ by up to 0.40 eV", "a bond in the sheet has changed by over 10%, so the barriers only say where the free sheet's edges would lie"]}, "run_times": ["starting structure from the learned potential PET-MAD, 2 runs (136 to 147 atoms): 202 to 228 s each on 16 vCPUs (AMD EPYC).", "r²SCAN+rVV10 relaxation in our DFT code, 4 runs (136 to 147 atoms): 884 to 5,602 s each on 60 vCPUs (AMD EPYC, Intel Xeon).", "r²SCAN+rVV10 single point in our DFT code, 2 runs (136 to 147 atoms): 220 to 322 s each on 60 vCPUs (AMD EPYC, Intel Xeon).", "r²SCAN+rVV10 single points on the whole and its two parts in our DFT code, 2 runs (136 to 147 atoms): 540 to 554 s each on 60 vCPUs (AMD EPYC, Intel Xeon)."]}